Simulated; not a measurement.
{"formula": "Cs2CdSn3Se8", "space_group": "P2_12_12_1", "property": "the gap and the moments in a hybrid functional", "method": {"name": "a hybrid functional, starting from the crystal as relaxed in r²SCAN+rVV10", "program": "dft", "settings": {"hybrid": "B3LYP"}, "run_in": "B3LYP", "as_run": ["The DFT code calculated the crystal as relaxed in r²SCAN+rVV10, with no atom moved, in B3LYP, which has 20% exact exchange at every range, with parameters fitted to molecules."], "in_general": "Bands and any moments are made self-consistent in the hybrid from the ground state's magnetic order, with atoms held and without spin–orbit coupling. The less a crystal screens, the more exact exchange it needs. In our tests against 125 nonmagnetic solids' measured gaps, HSE06 was mostly nearer where PBE0 gave under 5 eV, which averaged 0.5 too wide. PBE0 was nearer above. Beyond 6.5 eV both fell short. The DFT code gives the levels and the moments, and our own scripts find the band edges among them."}, "notes": ["The DFT code calculated the crystal as relaxed in r²SCAN+rVV10, with no atom moved, in B3LYP, which has 20% exact exchange at every range, with parameters fitted to molecules."], "structure": {"cell": {"a": 7.962, "b": 12.67, "c": 18.559}, "sites": [["Cs", "4a", 0.2442, 0.1844, 0.1565], ["Cs", "4a", 0.249, 0.8787, 0.0499], ["Cd", "4a", 0.0169, 0.9978, 0.3461], ["Sn", "4a", 0.0077, 0.479, 0.6535], ["Sn", "4a", 0.2341, 0.4258, 0.9847], ["Sn", "4a", 0.2393, 0.4433, 0.3231], ["Se", "4a", 0.0088, 0.1163, 0.9499], ["Se", "4a", 0.0151, 0.107, 0.7376], ["Se", "4a", 0.0253, 0.8751, 0.2298], ["Se", "4a", 0.0337, 0.8682, 0.4587], ["Se", "4a", 0.2358, 0.6323, 0.1588], ["Se", "4a", 0.2352, 0.6239, 0.9542], ["Se", "4a", 0.2411, 0.8596, 0.8506], ["Se", "4a", 0.2411, 0.6418, 0.3546]], "relaxed_in": "r²SCAN+rVV10", "starting_structure": "a measured one from the Crystallography Open Database"}, "values": {"band_gap_by_B3LYP_in_eV": 2.3}, "notes_on_the_results": {"notes": ["Band gap (B3LYP): 2.30 eV, direct, at Γ. r²SCAN+rVV10's own gap is 1.53 eV, and direct."]}, "run_times": {"this_calculation": ["B3LYP single point with band energies (56 atoms, 4 k-points, bands at 1 k-point): 3.1 min on 32 vCPUs (AMD EPYC)."]}}